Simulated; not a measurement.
{"formula": "GaP2O6F", "space_group": "C2/c", "property": "elastic stiffness", "method": {"name": "r²SCAN, from the stresses under small strains with the atoms relaxed, at 0 K", "program": "dft", "known_error": "In our tests of r²SCAN on semiconductors and insulators without moments, the bulk modulus was typically 6% from the measured one (167 crystals), and the shear modulus 4%, mostly too high (57)."}, "notes": ["The remaining notes are on the crystal's structure and ground state.", "The gap in r²SCAN is typically 20 to 30% too narrow, by our tests."], "caution": "Some of these results are doubtful; see the notes after them.", "values": {"bulk_modulus_GPa": null, "shear_modulus_GPa": null, "young_modulus_GPa": null, "poisson_ratio": null, "elastically_stable": null, "elastic_constants_GPa": null, "density_g_per_cm3": 3.21}, "structure": {"cell": {"a": 10.956, "b": 11.875, "c": 4.208, "beta": 111.11}, "sites": [["Ga", "4e", 0, 0.2237, 0.25], ["P", "8f", 0.2322, 0.4203, 0.5541], ["O", "8f", 0.1279, 0.1073, 0.369], ["O", "8f", 0.1324, 0.3369, 0.3649], ["O", "8f", 0.2045, 0.4575, 0.8809], ["F", "4e", 0, 0.774, 0.25]], "relaxed_in": "r²SCAN", "starting_structure": "a calculated one from the Alexandria database"}, "ground_state": {"method": "r²SCAN", "program": "dft", "energy_above_hull_meV_per_atom": 73, "magnetic_order": "none"}, "notes_on_the_results": {"notes": ["A strain of about 1% moves atoms by up to 0.62 Å, and that cell ends about 9 meV per atom below the relaxed crystal. So the crystal is unstable, or only a small barrier keeps it from a lower structure, and there are no reliable elastic constants. Atoms of the site O1, counting that element's sites in the structure's order, move furthest, one of them roughly along [120], under the strain ε₂ = +1%, ε₄ = −1.5% (x along a and y in the plane of a and b).", "A linear fit to the stresses all the same gives, in GPa, C₁₁ = 108, C₁₂ = 11.1, C₁₃ = 46.1, C₂₂ = 137, C₂₃ = 62.3, C₃₃ = 144, C₄₄ = 48.9, C₅₅ = 38.1, C₆₆ = 41.8, C₁₅ = 15.0, C₂₅ = 6.5, C₃₅ = 4.0, C₄₆ = 6.7 (atoms relaxed under strains of about 1%, x along a and y in the plane of a and b). Hill's mean of those gives a bulk modulus of 65.6 GPa and a shear modulus of 42.0 GPa. These numbers may be far off, and don't count as results.", "That fit includes the lower structure's stress, so its numbers aren't this crystal's."]}, "run_times": {"this_property": ["r²SCAN relaxation in a fixed cell for the elastic constants, 8 runs (20 atoms, 81 k-points): from 15 s (6 steps) to 42 s (13 steps) on 16 vCPUs (AMD EPYC), summing to 3.3 min."]}}